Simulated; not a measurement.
{"formula": "TiTaInC", "space_group": "P-6m2", "property": "Bader charges", "method": {"name": "r²SCAN, with Bader's analysis of the density", "program": "our DFT code", "known_error": "In our tests on over 100 crystals, our DFT code's and VASP's mean charges of an element differed by 0.01 e in the median, and by about 0.3 e at most, in perchlorates, where our DFT code's match a calculation with all the electrons."}, "notes": ["Sites are numbered by element in the order of the structure's list, and are given only where an element's atoms differ by 0.05 e or more.", "A Bader charge is not an oxidation state: in a salt it's usually smaller, and in an alloy it also counts how the atoms share the space.", "Our own script averages the atoms' charges, and gives any maximum of the density on a bond between two like atoms of a non-metal or metalloid to those atoms.", "Electrons between the atoms, as in an electride, count as an atom's unless the density has a maximum there.", "The values leave out spin–orbit coupling."], "values": {"mean_charges_e": {"Ti": 1.48, "Ta": 1.23, "In": -0.65, "C": -2.05}, "charges_of_unlike_sites_e": {"In1": -0.47, "In2": -0.83}, "mean_basin_volumes_Å3": {"Ti": 10.1, "Ta": 14.7, "In": 23.5, "C": 12.3}}, "structure": {"cell": {"a": 3.118, "c": 14.391}, "sites": [["Ti", "2g", 0, 0, 0.3327], ["Ta", "2h", "1/3", "2/3", 0.1687], ["In", "1a", 0, 0, 0], ["In", "1d", "1/3", "2/3", 0.5], ["C", "2i", "2/3", "1/3", 0.2557]], "relaxed_in": "r²SCAN", "starting_structure": "a calculated one from the Open Quantum Materials Database"}, "ground_state": {"method": "r²SCAN", "program": "our DFT code", "energy_above_hull_meV_per_atom": 0, "magnetic_order": "none"}, "run_times": {"this_property": ["Our DFT code, r²SCAN single point with Bader charges (8 atoms, 1,024 k-points): 38 s on 4 vCPUs (AMD EPYC)."]}}